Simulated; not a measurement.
{"material": "amorphous In₆₁Ga₃₂Zn₇ oxide", "nominal_atomic_percent": {"Ga": 12.98, "In": 24.75, "O": 59.43, "Zn": 2.84}, "how_its_cells_were_made": "The learned potential PET-MAD-S 1.6 cooled 6 melts of about 101 atoms (starting temperature 3300 to 3600 K) at 76 to 240 K/ps, with its pressure corrected to DFT's, to 45% of their starting temperature, and then to 300 K in a few ps. VASP, in r²SCAN+rVV10 without spin, then relaxed each glass's atoms and volume at 0 K. Springs kept the hot anions from pairing. So fast a quench leaves more disorder than a real glass has, and the composition may really crystallise or unmix.", "cell": "Number 1 of 6. One cell's values scatter about the glass's.", "atoms_in_the_cell": {"Ga": 13, "In": 25, "O": 60, "Zn": 3}, "structure": {"method": "A learned potential's quench, last relaxed in r²SCAN+rVV10 by our DFT code.", "cubic_cell_side_angstrom": 10.883, "positions_angstrom": {"Ga": [[3.59, 0.54, 3.76], [9.29, 10.08, 2.04], [6.03, 6.51, 1.49], [8.61, 2.27, 5.57], [10.22, 5.01, 2.18], [2.77, 9.16, 6.34], [0.19, 0.24, 6.29], [8.95, 7.56, 3.57], [6.79, 10.48, 7.94], [6.48, 3.72, 0.1], [9.34, 2.1, 0.73], [9.29, 5.78, 8.23], [7.18, 9.13, 10.76]], "In": [[7.21, 5.43, 6.16], [8.02, 2.5, 8.5], [2.56, 8.73, 9.33], [9.94, 10.59, 9.41], [7.5, 4.23, 3.4], [4.17, 6.44, 4.12], [0.46, 5.84, 5.3], [1.02, 5.6, 9.45], [6.24, 8.95, 4.61], [1.08, 9.02, 3.52], [5.58, 2.41, 5.18], [3.79, 3.11, 1.76], [0.21, 1.98, 3.59], [3.52, 1.19, 7.33], [2.15, 6.02, 1.71], [3.58, 6.56, 7.21], [4.54, 0.73, 10.31], [6.42, 0.83, 2.28], [6.33, 6.85, 8.93], [8.91, 8.55, 6.42], [4.19, 8.95, 1.77], [1.48, 0.07, 0.83], [0.43, 3.22, 7.32], [2.71, 3.71, 4.8], [10.61, 7.79, 0.23]], "O": [[1.86, 7.18, 10.64], [10.41, 8.28, 2.27], [10.66, 1.21, 10.73], [8.14, 9.23, 3.23], [8.69, 5.9, 2.71], [2.63, 5.75, 5.47], [10.82, 5.35, 7.25], [4.26, 0.57, 5.47], [7.66, 7.32, 5.0], [6.37, 4.69, 1.68], [2.75, 1.66, 0.61], [6.89, 8.93, 8.97], [8.18, 3.11, 10.59], [9.0, 9.37, 0.23], [7.24, 9.86, 6.25], [0.06, 0.01, 2.49], [0.66, 3.58, 5.22], [3.99, 3.15, 6.38], [9.6, 2.12, 7.23], [0.7, 5.49, 3.28], [9.93, 3.16, 2.21], [5.49, 5.69, 7.3], [8.08, 6.99, 7.53], [5.22, 10.22, 3.28], [10.35, 7.73, 4.93], [5.85, 4.7, 4.66], [10.19, 6.88, 9.33], [0.11, 5.67, 0.7], [2.85, 5.1, 8.54], [7.37, 2.14, 3.91], [2.27, 2.03, 3.54], [5.55, 2.21, 0.66], [0.5, 3.6, 9.35], [3.09, 10.12, 7.86], [9.93, 0.98, 4.96], [3.64, 2.36, 9.09], [3.46, 4.73, 3.07], [8.37, 0.79, 1.61], [5.93, 10.2, 0.69], [5.68, 7.47, 3.06], [2.64, 7.65, 3.0], [8.06, 0.48, 9.03], [4.31, 7.46, 9.04], [1.92, 7.83, 7.37], [2.82, 4.45, 0.42], [7.98, 4.54, 8.13], [1.4, 1.39, 7.05], [7.02, 7.26, 0.13], [7.04, 2.15, 6.62], [3.32, 9.94, 0.02], [10.17, 9.93, 7.38], [4.79, 1.95, 3.19], [5.6, 4.79, 9.81], [4.28, 6.89, 0.99], [5.41, 0.65, 8.41], [0.69, 9.56, 10.24], [1.47, 10.02, 5.3], [4.26, 8.17, 5.57], [2.65, 10.28, 2.62], [8.69, 4.17, 5.17]], "Zn": [[2.09, 2.92, 10.13], [3.86, 5.86, 10.23], [4.49, 3.97, 8.24]]}}, "density": {"method": "The volume that VASP's r²SCAN+rVV10 gave after the learned potential's quench.", "known_error": "It was 4% from the measured density (root mean square) in 45 oxide glasses and dense films.", "g_per_cm3": 6.35}, "thermal_conductivity": {"method": "Calculated by the harmonic theory of Allen and Feldman, in r²SCAN+rVV10 without spin, by our plane-wave PAW DFT code. That relaxed the cell's atoms again at its volume, to 0.003 eV/Å, and found its force constants by perturbation theory, at 500 eV and Γ. They were interpolated to 4×4×4 wavevectors, with the long-ranged forces of the Born charges. A mode's diffusivity sums its couplings to the others by the heat flux, and we gave that sum's delta function a Gaussian's standard deviation of 1 meV, which is four spacings of the lower half of the modes. The modes have Bose–Einstein statistics, and the structure is frozen at every temperature. Anharmonicity, the long free paths of sound waves, any electrons' heat and a film's interfaces are left out.", "known_error": "It usually reads low, and it failed its check on films. For about 55 bulk oxide glasses at room temperature, it gave a median 0.8 of the measured value, and 0.65 to 1.1 for eight in ten. About a quarter of those were measured as diffusivities, which we multiplied by our own heat capacities. For 19 oxide and nitride films the median was 0.8 too, but that range was 0.5 to 1.6, and it predicted the changes between one laboratory's films no better than assuming none. In–Zn and In–Ga–Zn oxides read 0.45 to 0.75, and no oxide of Hf or Zr could be checked. Other temperatures are nearly unchecked, and the cold values can be much lower still, as Si₃N₄'s was at 100 K.", "at_300_k_w_per_m_k": 0.797, "along_x_y_and_z_at_300_k_w_per_m_k": [0.745, 0.836, 0.811], "by_temperature_w_per_m_k": {"100 K": 0.449, "150 K": 0.592, "200 K": 0.689, "250 K": 0.753, "300 K": 0.797, "400 K": 0.85, "500 K": 0.879, "600 K": 0.895}}, "dielectric_response": {"method": "Perturbation theory in r²SCAN+rVV10 by our DFT code, on a shifted 2×2×2 mesh, with the ions' part from the harmonic modes at Γ. One soft mode can dominate that part in a cell.", "known_error": "These weren't themselves checked against measurements. In 356 oxide cells both constants were a median 2% above those of a method in VASP, whose static constant erred by about 25% against measured oxides. That one was 1.6 to 1.8 times too high for five of nine films with much La or Zr, and only 0.4 to 0.6 of the four highest measured constants, those of Nb₂O₅, SrTa₂O₆, LaLuO₃ and a bismuth borate.", "electronic_dielectric_constant": 4.25, "static_dielectric_constant": 14.3, "mean_born_charges_e": {"Ga": 2.9, "In": 3.25, "O": -2.09, "Zn": 2.15}}, "notes_on_the_results": {"remarks": ["2 of the 6 melts showed Bragg peaks at first, and ended amorphous only when cooled again, faster."]}, "run_times": ["r²SCAN+rVV10 relaxation, perturbation theory with a field and Allen–Feldman sums in our DFT code (101 atoms): 748 s on 16 vCPUs (AMD EPYC)."]}